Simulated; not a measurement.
{"formula": "RbAg2FeV2O8", "space_group": "P-3", "property": "relaxed structure and formation energy", "method": {"name": "r²SCAN+U (U = 2.5 eV on Fe and 1 eV on V)", "program": "dft", "known_error": "On oxides and halides with a U in our tests, it missed measured formation enthalpies by 0.03 eV per atom and volumes by 1% on average. Its competing phases and elements may have used any of our builds. Put on one zero, their energies agreed within 0.13 meV per atom in nine of ten, but about one magnetic run in fifty ended in another state."}, "notes": ["A learned potential took the relaxation's first steps, and DFT finished it. No distortion of lower symmetry was looked for, except any that an order of spins or orbitals brings, so the crystal may be unstable against one.", "The hull is built from a list of measured and predicted phases of these elements, in the same method. Most of those were relaxed by a learned potential and then loosely by DFT, which in a few left the potential's cell as it was.", "The energies of the metals with a U, and of O₂, F₂ and Cl₂, each have a shift that is fitted to measured formation enthalpies.", "A label such as O1 counts that element's sites, in the structure's order.", "The formation energy is relative to bcc Rb, fcc Ag, Fe's fitted energy, V's fitted energy and O₂'s fitted energy.", "Our list of phases has no other structure of this formula, so none was compared.", "Its gap is called direct or indirect in the zone of the magnetic cell, which is twice as large as the crystal's primitive cell and folds its bands.", "In our tests on oxides, the gap in r²SCAN with a U missed measured ones by 0.5 eV on average, and was about as often too wide as too narrow.", "r²SCAN+U can choose the wrong magnetic order, or give one to a crystal that really has none."], "values": {"formation_energy_eV_per_atom": -1.841, "energy_above_hull_meV_per_atom": 0, "band_gap_eV": 2.16, "gap_is_direct": false, "least_direct_gap_eV": 2.22, "density_g_per_cm3": 5.07, "volume_Å3_per_atom": 13.72, "magnetic_order": "antiferromagnetic", "kind_of_order_is_decided_in_this_method": true, "net_moment_μB_per_formula_unit": 0.0, "dimensions_of_bonding": 3, "is_polar": false, "nearest_neighbours_Å": {"V–O": 1.66, "Fe–O": 2.01, "Ag–O": 2.32, "Rb–O": 3.03}, "neighbours": {"Rb": "12 O (6 at 3.03 and 6 at 3.17 Å) [distorted RbO₁₂ cuboctahedron]", "Ag": "4 O (3 at 2.32 and 1 at 2.33 Å) [AgO₄ tetrahedron, angles 104 to 114°]", "Fe": "6 O at 2.01 Å [FeO₆ octahedron]", "V": "4 O (1 at 1.66 and 3 at 1.74 Å) [VO₄ tetrahedron]", "O1": "1 V at 1.66 Å, 1 Ag at 2.33 Å (V–O–Ag 180°) and 3 Rb at 3.17 Å", "O2": "1 V at 1.74 Å, 1 Fe at 2.01 Å (V–O–Fe 146°), 1 Ag at 2.32 Å and 1 Rb at 3.03 Å"}, "shortest_distances_of_other_pairs_Å": {"Ag–V": 3.16, "Fe–V": 3.59, "Ag–Fe": 3.6, "Rb–Fe": 3.71, "Rb–Ag": 3.73, "Rb–V": 3.74}, "lowest_mixture_of_other_formulas": [{"formula": "Ag3VO4", "space_group": "C2/c", "share_of_atoms": 0.381, "formation_energy_eV_per_atom": -1.208, "structure_is_from": "the Materials Project"}, {"formula": "Rb3V5O14", "space_group": "P31m", "share_of_atoms": 0.262, "formation_energy_eV_per_atom": -2.413, "structure_is_from": "the Materials Project"}, {"formula": "Fe2O3", "space_group": "R-3c", "share_of_atoms": 0.179, "formation_energy_eV_per_atom": -1.703, "structure_is_from": "the Materials Project"}, {"formula": "RbVO3", "space_group": "Pbcm", "share_of_atoms": 0.179, "formation_energy_eV_per_atom": -2.426, "structure_is_from": "the Materials Project"}], "energy_above_that_mixture_meV_per_atom": -12}, "structure": {"cell": {"a": 5.465, "c": 7.428}, "sites": [["Rb", "1a", 0, 0, 0], ["Ag", "2d", "1/3", "2/3", 0.2673], ["Fe", "1b", 0, 0, 0.5], ["V", "2d", "1/3", "2/3", 0.7304], ["O", "2d", "1/3", "2/3", 0.9534], ["O", "6g", 0.0787, 0.332, 0.6572]], "relaxed_in": "r²SCAN+U (U = 2.5 eV on Fe and 1 eV on V)", "before_relaxation": {"source": "a calculated one from the Materials Project", "space_group": "P-3", "cell": {"a": 5.542, "c": 7.577}, "sites": [["Rb", "1a", 0, 0, 0], ["Ag", "2d", "1/3", "2/3", 0.2659], ["Fe", "1b", 0, 0, 0.5], ["V", "2d", "1/3", "2/3", 0.7295], ["O", "2d", "1/3", "2/3", 0.9526], ["O", "6g", 0.0765, 0.33, 0.6567]]}}, "measured": ["The measured magnetic order is antiferromagnetic, helical, k = (1/3, 1/3, about 0.39), by neutron diffraction, at low temperature (Amuneke et al., Chemistry of Materials, 2014).", "The measured Néel temperature is about 3 K, by measurements of thermodynamic properties (Amuneke et al., Chemistry of Materials, 2014).", "The measured direction of the moments is in the basal plane, at 1.5 K, by neutron diffraction, on a powder (Amuneke et al., Chemistry of Materials, 2014).", "The measured Weiss temperature is about −20 K, from the magnetic susceptibility, on a powder (Amuneke et al., Chemistry of Materials, 2014).", "A real order can be non-collinear, or repeat over a longer distance than any of the few arrangements that are calculated."], "notes_on_the_results": {"notes": ["Through its 4 O, Ag shares corners with 3 Fe and 4 V. Through its 6 O, Fe shares corners with 6 Ag and 6 V. Through its 4 O, V shares corners with 4 Ag and 3 Fe. That count leaves out Rb.", "The relaxed crystal is itself among the listed phases, one from the Materials Project, and the Materials Project or the COD lists a sample in its space group.", "Occupations of the d shells' natural orbitals, out of 1 for each spin, with U = 2.5 eV on Fe and 1 eV on V: Fe, majority 0.99 × 3, 0.98 × 2 and minority 0.23 × 2, 0.11, 0.08 × 2; V, 0.37, 0.35, 0.34, 0.30, 0.29 in both spins."]}, "run_times": {"relaxation_and_ground_state": ["r²SCAN+U single point, 6 runs (14 atoms): from 10 s (48 k-points, spin-polarised) to 44 s (192 k-points, spin-polarised) on 4 vCPUs, summing to 98 s.", "r²SCAN+U single point, 4 runs (28 atoms, spin-polarised): from 10 s (36 k-points, light settings) to 30 s (96 k-points) on 16 vCPUs (AMD EPYC), summing to 68 s.", "r²SCAN+U relaxation (14 atoms, 48 k-points, spin-polarised, 7 steps): 15 s on 4 vCPUs (AMD EPYC 9R45).", "r²SCAN+U single point with band energies, 2 runs (28 atoms, 96 k-points, spin-polarised): 65 s (bands at 67 k-points) and 91 s (bands at 117 k-points) on 16 vCPUs (Intel Xeon).", "r²SCAN+U single point with band energies (28 atoms, 96 k-points, bands at 34 k-points, spin-polarised): 84 s on 4 vCPUs (Intel Xeon 6975P-C).", "Together these used 73 vCPU-minutes."]}}